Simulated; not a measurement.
{"formula": "Y3PdCd3Ge2", "space_group": "P-62m", "property": "electric field gradients and quadrupole couplings", "method": {"name": "r²SCAN", "program": "our DFT code", "known_error": "In our tests on 74 crystals, 83 quadrupole couplings of various elements lay typically 10% from the measured ones, and within 25% four times in five, though small ones can be far off."}, "notes": ["The gradients are for atoms at rest. Vzz is the tensor's principal value of largest size. A coupling is the size of eQVzz/h, for the isotope's tabulated quadrupole moment Q (Stone, IAEA, INDC(NDS)-0833, 2021).", "The gradient at Pd is what is left of large parts that cancel. In our repeats of gradients over 0.3 × 10²¹ V/m² that passed our other checks, our DFT code's and VASP's sizes differed by over a quarter at 3 of 36 sites of Pd and 12 of 55 of Pt."], "caution": "Some of these results are doubtful; see the notes after them.", "values": {"sites": {"Y": {"Vzz_1e21_V_per_m2": 2.05, "asymmetry": 0.66}, "Pd": {"Vzz_1e21_V_per_m2": 3.17, "asymmetry": 0.0, "isotope": "105Pd", "quadrupole_coupling_size_MHz": 50.5, "highest_NQR_line_MHz": 15.2}, "Cd": {"Vzz_1e21_V_per_m2": -7.3, "asymmetry": 0.54}, "Ge": {"Vzz_1e21_V_per_m2": -8.39, "asymmetry": 0.0, "Vzz_axis": "along c", "isotope": "73Ge", "quadrupole_coupling_size_MHz": 39.8, "highest_NQR_line_MHz": 6.63}}}, "structure": {"cell": {"a": 7.291, "c": 4.255}, "sites": [["Y", "3f", 0.4115, 0, 0], ["Pd", "1a", 0, 0, 0], ["Cd", "3g", 0.7547, 0, 0.5], ["Ge", "2d", "1/3", "2/3", 0.5]], "relaxed_in": "r²SCAN", "starting_structure": "a guess, made by putting other elements into another crystal's structure, and relaxing or resizing it with learned potentials"}, "ground_state": {"method": "r²SCAN", "program": "our DFT code", "energy_above_hull_meV_per_atom": 0, "magnetic_order": "none"}, "notes_on_the_results": {"notes": ["By Löwdin's projections, Ge's p orbital along the axis of Vzz holds 1.25 electrons, and the two across it 1.20 each on average. These counts move charge from anions to cations, so they compare only between sites with like neighbours, and to about 0.03 electron. In our tests an imbalance of under 0.2 electron followed the gradient poorly.", "At Y, Pd and Cd, a coarser mesh of k-points may change the gradient by up to a quarter, or by 0.04 × 10²¹ V/m² where it is small."]}, "run_times": {"this_property": ["Our DFT code, r²SCAN single point with electric field gradients (9 atoms, 2,299 k-points): 24 s on 16 vCPUs (Intel Xeon).", "Our DFT code, r²SCAN single point with electric field gradients (9 atoms, 1,215 k-points): 63 s on 4 vCPUs (Intel Xeon).", "Our DFT code, r²SCAN single point (9 atoms, 588 k-points): 37 s on 4 vCPUs (Intel Xeon).", "Together these used 13 vCPU-minutes."]}}